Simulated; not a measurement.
{"title": "Selective deposition: H₂ [hydrogen] on what MoCl₅ [molybdenum pentachloride] leaves on AlN(0001), with NH₂ on three in four of the top Al atoms and NH₃ on the rest", "notation": "A star marks what is bound to the surface. Where an atom is called the face's, it may be the fragment's.", "series": [{"series": "Selective deposition: H₂ [hydrogen] on what MoCl₅ [molybdenum pentachloride] leaves on each surface", "what_changes": "the surface"}, {"series": "Selective deposition: H₂ [hydrogen] on what each precursor leaves on AlN(0001), with NH₂ on three in four of the top Al atoms and NH₃ on the rest", "what_changes": "the precursor"}, {"series": "Selective deposition: each co-reactant on what MoCl₅ [molybdenum pentachloride] leaves on AlN(0001), with NH₂ on three in four of the top Al atoms and NH₃ on the rest", "what_changes": "the co-reactant"}], "method": {"slab": "The slab was cut from the bulk crystal, with 4 bilayers, and H on three in four of the back's N atoms, which fills its bands. The lowest 2 bilayers and those H are held. The best arrangements from annealing with the learned potential PET-MAD-S were at most 0.01 eV lower in DFT. It carries the product of the fastest first reaction that was found, N–H* + MoCl₅ → N–MoCl₄* + HCl. For this record DFT relaxed all but the 57 held atoms of the slab's 148 (Al₄₈MoN₆₀H₃₅Cl₄), in a periodic cell of 10.75 by 10.75 Å at 120° (1.00 nm²) that is 30 Å high.", "dft": "Plane-wave PAW DFT, with a cutoff of 510 eV (around which the plane waves fade out), the Γ point alone, Gaussian smearing of 0.01 eV and a dipole correction. Each gas is one molecule in a box, at the same cutoff. Structures were converged on r²SCAN+rVV10's own forces, to 0.03 eV/Å unless a doubt says otherwise, by our optimiser, in which a learned potential only chooses the next point. Each energy is then a single point with a search for lower electronic states, magnetic ones included. The values in HSE06-D3(BJ), optB88-vdW and rev-vdW-DF2 are such single points on r²SCAN+rVV10's structures, and not those methods' own minima or saddles. ωB97M-V was run only where r²SCAN+rVV10 gives the slab a gap of over 1.2 eV in all the states concerned.", "search_for_poses": "The bound state is the lowest unreacted one that the searches for reactions met, so only places near the reacting sites were tried.", "search_for_reactions": "The sorts of reaction were chosen by rule, from the molecule's groups and the face's sites. Each was searched with the potential PET-MAD (PET-MAD-S 1.6, learned from r²SCAN without spin), with D3(BJ) added, from many docked starts at a few sites of each kind, by climbing from half-made bonds and by driving them. A second search with a learned potential proposed further paths. DFT followed the likeliest paths of the likeliest sorts, going by their tops and by how firmly their products are held. A product is its own path's, and a lower one may lie at another site. A saddle has a negative curvature in DFT, and was followed down on both sides. No barrier was searched for between the gas, the bound state and a path's own start. A lower path, or another reaction altogether, may exist.", "states": "All of these are r²SCAN+rVV10's, unless a key names another method. An atom's number is its place in the cell, and a bonded neighbour is any atom within about 1.3 times the sum of the covalent radii, which at a saddle can be a mere contact. Energies count from the surface before the step, with any arriving gas far away. An imaginary wavenumber is from DFT's curvature along a direction that the optimiser's model gave, so its size is a lower limit. Atoms' moments are Hirshfeld's. A slab's gap and edges are those of the whole thin slab at its k-points, surface states and underside included, so they aren't the material's own. Where a molecule has no bound empty level, its LUMO is a state of its box. The dipole is the whole cell's, and is positive where its positive end is on top. Lists of vibrations hold the other atoms still, and so can give a smaller imaginary one. Positions are those of the molecule and the atoms that hold it, with the vacuum along +z."}, "known_errors": ["This method's transition states missed our check against measurements: r²SCAN+rVV10 put 18 of 19, mostly of small molecules on silicon and metals, lower against the gas than experiments do, and was off by 0.38 eV on average (76% of their mean size, or 3.7 decades in a rate at 250 °C), and rev-vdW-DF2 by 0.30 eV (59%). A second check judged r²SCAN+rVV10's mean errors by pass marks that we fixed beforehand. Its measurements are mostly of small molecules, and its desorptions mostly of weakly bound ones, near 200 K. The 55 free-energy barriers to desorption from metals were 22% off, mostly too high, which passes, but is no better than guessing one value for all (rev-vdW-DF2 was 30% off, mostly too low, and misses). Without Au and Ag r²SCAN+rVV10's error is 32%, which would miss. The 31 on bare oxides and graphite were 18% off, which passes (rev-vdW-DF2 was 29% off, and misses). The 20 prefactors of desorption were 1.5 decades off, mostly too high, which only just passes, but is no better than guessing one value for all. The 16 free-energy barriers to a first reaction on metals were 26% off, mostly too low, which misses (rev-vdW-DF2 was 26% off, mostly too low, and misses). The 14 free-energy barriers to a layer's decomposition on metals were 51% off, mostly too high, which misses, and is no better than guessing one value for all (rev-vdW-DF2 was 50% off, and misses). The worst was four times too high, in a perfect layer that left its fragments no free site, and 3 more layers gave no value. The 10 chances that a precursor reacts at a collision were 4.2 decades off, too high in 8, which misses, and is no better than guessing one value for all (rev-vdW-DF2 was 4.0 decades off, too high in 8, and misses). About half of those references are our estimates from the dose that saturates a face, whereas the calculation is for its best site. The 12 chances that H₂ or CH₄ reacts at a collision with a metal were 1.6 decades off, too high in 12, which passes (rev-vdW-DF2 was 1.0 decades off, too high in 10, and passes). The 43 full layers' densities were 27% off, which misses. On metals the outcome was right for 42 of 43 molecules that react on heating, and 18 of 27 that leave whole, which misses. Another 5 of its slowest cases hadn't ended. No rate was checked for a precursor of Mo, Ru or Hf, on a native oxide, or for any precursor on a layer.", "In r²SCAN+rVV10, 39 bound states moved by 0.02 eV on average (1% of the binding), and by 0.2 eV at most. The tops of 34 fastest reactions moved by 0.11 eV (11% of the barrier): four were lower by 0.1 to 0.5 eV, and three were higher, the worst by 0.8 and 1.2 eV. Once a slower reaction's top fell by 0.5 eV, which made it the fastest. Both searches share their potentials and their rules for sites, so they can miss the same path.", "Outside the rates, energies are electronic ones, extrapolated to no smearing, with no zero-point, thermal or entropy terms and no spin–orbit coupling. They hold for this slab and coverage, and the slab's size wasn't varied for this case.", "The face is one ideal slab, without steps, defects or impurities other than any that its description names, and it carries one such molecule in each cell.", "These are calculated steps on ideal slabs, and no forecast of whether or where a film grows, even where the methods agree. A rule that we built on such steps called 22 of 50 published cases of selective deposition rightly (44%), where always saying “no selectivity” gets 25."], "binding": {"value": {"quantity": "adsorption energy, which is negative where it binds. With its sign turned it's the barrier to desorption, if none lies in the way of adsorption", "eV": {"r²SCAN+rVV10": -0.01, "HSE06-D3(BJ)": -0.02, "optB88-vdW": -0.02, "rev-vdW-DF2": 0.0}, "agreement": "The slab's 4 methods with dispersion span 0.02 eV."}, "held_by": "no bond or hydrogen bond, going by distances", "shortest_distances_Å": {"its H to the face's Mo": 3.41}, "states": {"the surface alone": {"bonded_neighbours_Å": {"Mo144": "N133 1.74, Cl148 2.34, Cl147 2.36, Cl146 2.38, Cl145 2.39"}, "bader_charges_e": {"Mo144": 2.02}, "moments_muB": {"cell": 1.0, "Mo144": 0.86}, "gap_eV": {"r²SCAN+rVV10": 1.57, "HSE06-D3(BJ)": 2.29}, "band_edges_from_the_vacuum_eV": {"r²SCAN+rVV10": {"highest_filled": -6.31, "lowest_empty": -4.74}, "HSE06-D3(BJ)": {"highest_filled": -7.15, "lowest_empty": -4.85}}, "dipole_e_Å": -2.18}, "the free molecule": {"bonded_neighbours_Å": {"H149": "H150 0.74", "H150": "H149 0.74"}, "bader_charges_e": {"H149": 0.0, "H150": 0.0}, "homo_lumo_gap_eV": {"r²SCAN+rVV10": 10.91, "HSE06-D3(BJ)": 11.49}}, "the bound molecule": {"bonded_neighbours_Å": {"Mo144": "N133 1.74, Cl145 2.36, Cl146 2.36, Cl148 2.36, Cl147 2.39", "H149": "H150 0.74", "H150": "H149 0.74"}, "bader_charges_e": {"Mo144": 2.03, "H149": 0.0, "H150": 0.0, "sum over the atoms from the gas": 0.0}, "moments_muB": {"cell": 1.0, "Mo144": 0.86}, "gap_eV": {"r²SCAN+rVV10": 1.49, "HSE06-D3(BJ)": 2.22}, "dipole_e_Å": -2.2}}, "vibrations": {"method": "r²SCAN+rVV10, harmonic, with imaginary wavenumbers written as negative", "moving_atoms": "H2", "zero_point_energy_less_the_reactants_eV": 0.04, "wavenumbers_per_cm": [4402, 283, 145, 128, 101, 47]}, "positions_Å": "N133 7.19 -0.07 17.20; Mo144 7.17 -0.06 18.94; Cl145 5.29 1.13 19.71; Cl146 9.03 -1.30 19.70; Cl147 5.97 -2.00 19.63; Cl148 8.39 1.84 19.65; H149 7.26 0.26 22.34; H150 7.09 -0.46 22.32"}, "reactions": [{"sort": "transfer of its hydrogen to the fragment's Cl", "equation": "MoCl₄* + H₂ → MoHCl₃* + HCl", "reacting_bonds": {"where_the_path's_search_began": "at the grafted Mo, with the molecule's hydrogen going straight to the Cl", "bonds_to_form": ["Mo144–H149"], "bonds_to_break": ["H149–H150", "Mo144–Cl147"], "pairs_that_the_search_drew_together": ["H150–Cl147"]}, "outcome": "One saddle was found on the path.", "values": [{"quantity": "barrier, from the bound molecule to the highest saddle", "eV": {"r²SCAN+rVV10": 1.31, "HSE06-D3(BJ)": 1.31, "optB88-vdW": 1.29, "rev-vdW-DF2": 1.28}, "agreement": "The slab's 4 methods with dispersion span 0.03 eV, or 2% of r²SCAN+rVV10's value."}, {"quantity": "energy of the highest saddle, from the reactants apart", "eV": {"r²SCAN+rVV10": 1.3, "HSE06-D3(BJ)": 1.29, "optB88-vdW": 1.27, "rev-vdW-DF2": 1.27}, "agreement": "The slab's 4 methods with dispersion agree on the sign, and span 0.03 eV, or 2% of r²SCAN+rVV10's value."}, {"quantity": "reaction energy with all the products on the surface, from the reactants apart", "eV": {"r²SCAN+rVV10": 0.63, "HSE06-D3(BJ)": 0.52, "optB88-vdW": 0.65, "rev-vdW-DF2": 0.63}, "agreement": "The slab's 4 methods with dispersion agree on the sign, and span 0.13 eV, or 21% of r²SCAN+rVV10's value."}, {"quantity": "reaction energy with the by-product in the gas, from the reactants apart", "eV": {"r²SCAN+rVV10": 1.08, "HSE06-D3(BJ)": 0.93, "optB88-vdW": 1.13, "rev-vdW-DF2": 1.05}, "agreement": "The slab's 4 methods with dispersion agree on the sign, and span 0.20 eV, or 19% of r²SCAN+rVV10's value."}, {"quantity": "desorption energy of the by-product, which includes the surface's relaxation afterwards, with no barrier searched for", "eV": {"r²SCAN+rVV10": 0.45, "HSE06-D3(BJ)": 0.41, "optB88-vdW": 0.48, "rev-vdW-DF2": 0.42}, "agreement": "The slab's 4 methods with dispersion agree on the sign, and span 0.07 eV, or 16% of r²SCAN+rVV10's value."}], "states": [{"state": "the path's start", "is": "a minimum", "energy_eV": -0.01, "lengths_Å": {"Mo144–H149": 3.42, "H149–H150": 0.74, "Mo144–Cl147": 2.39, "H150–Cl147": 3.29}, "bonded_neighbours_Å": {"Mo144": "N133 1.74, Cl145 2.36, Cl146 2.36, Cl148 2.36, Cl147 2.39", "Cl147": "Mo144 2.39", "H149": "H150 0.74", "H150": "H149 0.74"}, "bader_charges_e": {"Mo144": 2.03, "Cl147": -0.6, "H149": 0.0, "H150": 0.0, "sum over the atoms from the gas": 0.0}, "moments_muB": {"cell": 1.0, "Mo144": 0.86}, "gap_eV": {"r²SCAN+rVV10": 1.49, "HSE06-D3(BJ)": 2.22}, "dipole_e_Å": -2.2}, {"state": "the saddle", "is": "a saddle", "energy_eV": 1.3, "lengths_Å": {"Mo144–H149": 2.13, "H149–H150": 0.79, "Mo144–Cl147": 3.66, "H150–Cl147": 2.07}, "angles_deg": {"H150–H149–Mo144": 89, "Cl147–Mo144–H149": 51}, "imaginary_wavenumber_per_cm": 246, "bonded_neighbours_Å": {"Mo144": "N133 1.73, H149 2.13, Cl148 2.30, Cl146 2.35, Cl145 2.35", "Cl147": "none", "H149": "H150 0.79, Mo144 2.13", "H150": "H149 0.79"}, "bader_charges_e": {"Mo144": 1.99, "Cl147": -0.73, "H149": -0.13, "H150": 0.13}, "moments_muB": {"cell": 1.0, "Mo144": 0.86}, "gap_eV": {"r²SCAN+rVV10": 1.87, "HSE06-D3(BJ)": 2.73}, "dipole_e_Å": -2.06}, {"state": "the path's end", "is": "a minimum", "energy_eV": 0.63, "lengths_Å": {"Mo144–H149": 1.74, "H149–H150": 1.3, "Mo144–Cl147": 4.31, "H150–Cl147": 1.35}, "bonded_neighbours_Å": {"Mo144": "N133 1.73, H149 1.74, Cl145 2.34, Cl146 2.35, Cl148 2.39", "Cl147": "H150 1.35", "H149": "Mo144 1.74", "H150": "Cl147 1.35"}, "bader_charges_e": {"Mo144": 1.93, "Cl147": -0.41, "H149": -0.36, "H150": 0.33}, "moments_muB": {"cell": 1.0, "Mo144": 0.85}, "gap_eV": {"r²SCAN+rVV10": 1.4, "HSE06-D3(BJ)": 2.09}, "dipole_e_Å": -2.17}, {"state": "the surface after the step", "is": "a minimum", "lengths_Å": {"Mo144–H149": 1.71}, "bonded_neighbours_Å": {"Mo144": "H149 1.71, N133 1.73, Cl146 2.35, Cl145 2.35, Cl148 2.41", "H149": "Mo144 1.71"}, "bader_charges_e": {"Mo144": 1.92, "H149": -0.34}, "moments_muB": {"cell": 1.0, "Mo144": 0.85}, "gap_eV": {"r²SCAN+rVV10": 1.18, "HSE06-D3(BJ)": 1.87}, "band_edges_from_the_vacuum_eV": {"r²SCAN+rVV10": {"highest_filled": -5.88, "lowest_empty": -4.7}, "HSE06-D3(BJ)": {"highest_filled": -6.67, "lowest_empty": -4.8}}, "dipole_e_Å": -2.16}, {"state": "the leaving gas", "is": "a molecule of HCl", "lengths_Å": {"H150–Cl147": 1.28}, "bonded_neighbours_Å": {"Cl147": "H150 1.28", "H150": "Cl147 1.28"}, "bader_charges_e": {"Cl147": -0.29, "H150": 0.29}, "homo_lumo_gap_eV": {"r²SCAN+rVV10": 7.77, "HSE06-D3(BJ)": 8.29}}], "vibrations_at_its_top": {"method": "r²SCAN+rVV10, harmonic, with imaginary wavenumbers written as negative", "moving_atoms": "H4Cl2", "zero_point_energy_less_the_reactants_eV": 0.1, "wavenumbers_per_cm": [3639, 3147, 3030, 1243, 1223, 1062, 1042, 972, 751, 599, 496, 288, 169, 167, 153, 98, 85, -243]}, "positions_Å": {"the saddle": "N133 7.18 -0.03 17.22; Mo144 7.09 -0.03 18.94; Cl145 5.37 1.41 19.67; Cl146 8.60 -1.67 19.67; Cl147 5.45 -3.28 19.35; Cl148 8.56 1.59 19.65; H149 6.04 -0.80 20.63; H150 5.96 -1.49 20.26", "the surface after the step": "N133 7.17 -0.04 17.07; Mo144 7.14 -0.07 18.80; Cl145 5.05 0.55 19.68; Cl146 8.95 -1.25 19.73; Cl148 8.09 1.95 19.75; H149 6.44 -1.61 19.01"}}], "rates": {"about": "Rates are by transition-state theory, from each named method's energies on r²SCAN+rVV10's structures, with a value for each temperature. The spread is the range of the methods' logarithms. rev-vdW-DF2 and optB88-vdW are close kin, so their agreement shows little. Gases are ideal, with their translation, rigid rotation, symmetry number and spin. Calculated vibrations are r²SCAN+rVV10's harmonic ones, of the whole molecule and of the surface's light atoms that it engages. A small imaginary one counts as real, and any under 50 cm⁻¹ is raised to that. Every site is taken to cover 0.2 nm², to match the calculated one, to ignore its neighbours and to trap each molecule that strikes it while it's empty. Desorption follows from that by detailed balance. “At once” marks a constant over kT/h, about 10¹³ s⁻¹, where this theory fails and no spread is given. A reaction's rate is how fast an unreacted site is converted for good, if that were its only reaction. A product can fall back until its by-product leaves, or until a further step uses it up, which is assumed to take a second. Only the time that a site spends unreacted is counted, so a rate can exceed that step's. The rate includes the wait for a molecule, so it can't exceed the collisions, and methods that all reach that limit may still differ on the barrier. Tunnelling, other conformers and a weakly bound molecule's free gliding are left out, so the spread isn't the whole error. These are single steps on an ideal face, and not rates of growth.", "celsius": [150, 250, 350, 450], "log10_collisions_with_a_site_per_second": [5.3, 5.2, 5.2, 5.1], "the_whole_molecule": {"vibrations": "calculated", "entropy_of_adsorption_J_per_mol_K_at_250_C_and_1_bar": -59, "desorption": {"log10_prefactor_per_second_at_250_C": 12.1, "log10_rate_constant_per_second": {"r²SCAN+rVV10": ["at once", 12.9, 12.7, 12.6], "rev-vdW-DF2": ["at once", 12.9, 12.8, 12.7], "optB88-vdW": [12.9, 12.8, 12.7, 12.5], "HSE06-D3(BJ)": ["at once", 12.8, 12.7, 12.6], "spread": [null, 0.1, 0.1, 0.2]}}, "log10_share_of_sites_taken_if_it_did_not_react": {"r²SCAN+rVV10": [-7.8, -7.7, -7.6, -7.5], "rev-vdW-DF2": [-7.9, -7.7, -7.6, -7.5], "optB88-vdW": [-7.7, -7.6, -7.5, -7.4], "HSE06-D3(BJ)": [-7.7, -7.6, -7.5, -7.4], "spread": [0.2, 0.1, 0.1, 0.1]}}, "reactions": [{"equation": "MoCl₄* + H₂ → MoHCl₃* + HCl", "vibrations": "calculated", "over_its_transition_state_from_the_bound_molecule": {"log10_prefactor_per_second_at_250_C": 10.2, "arrhenius_activation_energy_eV_at_250_C": {"r²SCAN+rVV10": 1.29, "rev-vdW-DF2": 1.27, "optB88-vdW": 1.27, "HSE06-D3(BJ)": 1.29}, "log10_rate_constant_per_second": {"r²SCAN+rVV10": [-5.3, -2.3, -0.3, 1.1], "rev-vdW-DF2": [-4.9, -2.0, -0.1, 1.3], "optB88-vdW": [-5.0, -2.1, -0.1, 1.3], "HSE06-D3(BJ)": [-5.2, -2.3, -0.3, 1.1], "spread": [0.4, 0.3, 0.2, 0.2]}}, "log10_reverse_rate_constant_per_second": {"r²SCAN+rVV10": [4.5, 6.1, 7.1, 7.9], "rev-vdW-DF2": [4.8, 6.4, 7.4, 8.1], "optB88-vdW": [5.1, 6.5, 7.5, 8.3], "HSE06-D3(BJ)": [3.3, 5.1, 6.3, 7.2], "spread": [1.8, 1.4, 1.2, 1.1]}, "desorption_of_its_by_product": {"log10_prefactor_per_second_at_250_C": 15.1, "arrhenius_activation_energy_eV_at_250_C": {"r²SCAN+rVV10": 0.4, "rev-vdW-DF2": 0.37, "optB88-vdW": 0.43, "HSE06-D3(BJ)": 0.36}, "log10_rate_constant_per_second": {"r²SCAN+rVV10": [10.3, 11.2, 11.9, 12.3], "rev-vdW-DF2": [10.7, 11.6, 12.1, 12.5], "optB88-vdW": [9.9, 10.9, 11.6, 12.0], "HSE06-D3(BJ)": [10.8, 11.6, 12.2, 12.6], "spread": [0.9, 0.7, 0.6, 0.6]}}, "log10_chance_that_a_colliding_molecule_reacts_before_it_leaves": {"r²SCAN+rVV10": [-18.3, -15.2, -13.0, -11.5], "rev-vdW-DF2": [-18.0, -14.9, -12.8, -11.3], "optB88-vdW": [-17.9, -14.9, -12.8, -11.3], "HSE06-D3(BJ)": [-18.2, -15.1, -13.0, -11.4], "spread": [0.4, 0.3, 0.2, 0.2]}, "log10_rate_per_site_per_second": {"r²SCAN+rVV10": [-13.0, -7.9, -6.3], "rev-vdW-DF2": [-12.8, -9.7, -7.7, -6.2], "optB88-vdW": [-12.7, -9.7, -7.6, -6.1], "HSE06-D3(BJ)": [-13.0, -9.9, -7.8, -6.3]}}]}, "run_times": ["r²SCAN+rVV10 relaxation, with the learned potential PET-MAD choosing the steps, 5 runs (148 to 150 atoms): 107 to 251 s each on 16 vCPUs (AMD EPYC, Intel Xeon).", "r²SCAN+rVV10 single point, with a search for lower electronic states, 8 runs (148 to 150 atoms): 62 to 223 s each on 16 vCPUs (AMD EPYC, Intel Xeon).", "r²SCAN+rVV10 relaxation of a molecule in the DFT code, with the learned potential PET-MAD choosing the steps, 2 runs (2 atoms): 14 to 15 s each on 8 vCPUs (AMD EPYC).", "r²SCAN+rVV10 single point of a molecule in the DFT code, with a search for lower electronic states, 2 runs (2 atoms): 13 to 15 s each on 8 vCPUs (AMD EPYC).", "search for the step's paths with the learned potential PET-MAD and D3(BJ) (150 atoms): 3,485 s on 16 vCPUs (AMD EPYC).", "first guesses at the step's saddles with the learned potential PET-MAD and D3(BJ) (150 atoms): 453 s on 16 vCPUs (AMD EPYC).", "searches for saddles and their ends with a learned potential, and not DFT, 3 runs (150 atoms): 39 to 269 s each on one shared H100.", "turning groups about their bonds, with no energies: 4 s on 4 vCPUs (Intel Xeon).", "checks of the proposed structures with the learned potential PET-MAD and D3(BJ) (150 atoms): 474 s on 8 vCPUs (AMD EPYC).", "r²SCAN+rVV10 search for saddles and their ends in the DFT code, with the learned potential PET-MAD choosing the steps (150 atoms): 1,130 s on 32 vCPUs (AMD EPYC).", "anneals by molecular dynamics, and relaxations with a learned potential, and not DFT (148 atoms): 64 s on one shared H100.", "rev-vdW-DF2 single point of a molecule in the DFT code, with a search for lower electronic states, 2 runs (2 atoms): 9 to 10 s each on 8 vCPUs (AMD EPYC).", "optB88-vdW single point of a molecule in the DFT code, with a search for lower electronic states, 2 runs (2 atoms): 9 to 10 s each on 8 vCPUs (AMD EPYC).", "HSE06-D3(BJ) single point of a molecule in the DFT code, with a search for lower electronic states, 2 runs (2 atoms): 10 to 16 s each on 8 vCPUs (AMD EPYC, Intel Xeon).", "rev-vdW-DF2 single point, with a search for lower electronic states (148 atoms): 45 s on 16 vCPUs (AMD EPYC).", "optB88-vdW single point, with a search for lower electronic states (148 atoms): 160 s on 16 vCPUs (AMD EPYC).", "HSE06-D3(BJ) single point, with a search for lower electronic states (148 atoms): 17 s on one H100.", "rev-vdW-DF2 single points on 4 structures in the DFT code, with a search for lower electronic states (150 atoms): 318 s on 16 vCPUs (AMD EPYC).", "optB88-vdW single points on 4 structures in the DFT code, with a search for lower electronic states (150 atoms): 717 s on 16 vCPUs (Intel Xeon).", "HSE06-D3(BJ) single points on 4 structures in the DFT code, with a search for lower electronic states (150 atoms): 52 s on one H100.", "r²SCAN+rVV10 force constants by finite differences in the DFT code, 6 runs (148 to 150 atoms): 136 to 1,743 s each on 16 vCPUs (AMD EPYC, Intel Xeon).", "r²SCAN+rVV10 force constants by finite differences in the DFT code, 2 runs (2 atoms): 29 to 84 s each on 8 vCPUs (AMD EPYC, Intel Xeon)."]}